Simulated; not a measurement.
{"formula": "BaCuSF", "space_group": "P4/nmm", "property": "point defect", "of": {"defect": "Cu vacancy"}, "method": {"name": "DD-RSH-CAM supercell at one k-point, with the atoms held where r²SCAN left them after a search in PBEsol, and corrected for its size", "program": "VASP 6.6.1, with our DFT code for the band gap and the permittivities, and pydefect 0.10.1 for the correction", "known_error": "This sort of defect wasn't checked systematically, but donors' levels deeper than 0.1 eV were 0.4 eV from measured ones on average, and anion vacancies' 0.2 eV."}, "notes": ["Charges from +1 to −1 were calculated, in a supercell of 64 atoms whose images lie 11.6 Å apart. There, at one mean-value k-point, away from Γ, VASP relaxed seven defect structures with PBEsol, and then, with r²SCAN, the best at each charge that the defect held. A relaxation stops, often at its first step in the second functional, once it is predicted to gain under 4 meV more in the first or 8 meV in the second, and that gain is counted. One that runs out of steps may have up to 50 meV left. The size correction (after Kumagai and Oba) uses a static permittivity of 12.2 to 14.0 by axis.", "A shallow level's depth isn't the hybrid's own, since the model takes its mass and permittivity from the study in r²SCAN.", "The remaining notes are on the crystal's structure and ground state.", "r²SCAN puts Cu's and Ag's filled d levels too high, so such a compound's gap is typically 0.6 to 1.1 eV too narrow, and can close."], "caution": "Some of these results are doubtful; see the notes after them.", "values": {"host_band_gap_eV": 3.75, "stable_charges": [0, -1], "transition_levels": [{"charges": "0/-1", "above_valence_band_eV": 0.12, "below_conduction_band_eV": 3.63, "kind": "shallow acceptor"}]}, "structure": {"origin_choice": 2, "cell": {"a": 4.092, "c": 9.071}, "sites": [["Ba", "2c", 0.25, 0.25, 0.3209], ["Cu", "2a", 0.75, 0.25, 0], ["S", "2c", 0.25, 0.25, 0.8568], ["F", "2b", 0.75, 0.25, 0.5]], "relaxed_in": "r²SCAN", "starting_structure": "a calculated one from the Materials Project"}, "ground_state": {"method": "r²SCAN", "program": "our DFT code", "energy_above_hull_meV_per_atom": 0, "magnetic_order": "none"}, "notes_on_the_results": {"notes": ["VASP then ran DD-RSH-CAM on two of the defect's structures and on the perfect cell, with the atoms held. Those are the states that were stable in r²SCAN or might become so, and the hybrid hasn't tested any other charge. The valence-band top is the perfect cell's highest level, moved by r²SCAN's step from its k-point to the true top, and the gap of 3.7 eV is DD-RSH-CAM's by our DFT code. DD-RSH-CAM's share of exact exchange falls from 100% at short range to 20% at long range, which is the inverse of the crystal's electronic permittivity, and is half way between at 0.4 Å. In our tests DD-RSH-CAM gives Cu₂O its measured gap, but makes those of CuCl, CuBr and CuI 0.5 to 0.8 eV too wide.", "As the Fermi level rises through the gap, the defect's charge goes from 0 to −1. (0/−1) is shallow: no deeper state of its hole was found, and a hydrogen-like model with a calculated band mass of 1.5 free-electron masses binds it by roughly 0.12 eV. No positive state was found to be stable in the gap.", "Counting from the valence-band top, the study from r²SCAN's energies, in HSE06's gap of 2.8 eV, has (0/−1) shallow, about 0.12 eV from the valence-band top by a hydrogen-like model.", "At a charge of −1, its 4 nearest S (at first 2.42 Å away) move about 0.1 Å outwards, and its 4 nearest Cu (at first 2.89 Å away) move by under 0.05 Å on average.", "In DD-RSH-CAM some of the charge is in a band at a charge of 0, so that state is left out.", "These further numbers aren't settled. A state at a charge of 0 isn't counted, since some of the charge is in a band. If it is counted, then by DD-RSH-CAM's own states, at 0 and −1, (0/−1) lies 0.48 eV above the valence-band top. The energy of so spread a hole depends on the cell. At its one k-point, the perfect crystal's highest filled level lies 0.06 eV below the valence-band top, and the hole gains up to 0.33 eV by exchange with itself."]}, "run_times": {"this_property": ["Our DFT code, r²SCAN DFPT permittivity and Born charges with their ground state (8 atoms, 100 k-points, further k-points of its own for the field's response): 39 s on 4 vCPUs (AMD EPYC).", "Our DFT code, RPA@r²SCAN dielectric matrix at one q-point with its ground state (8 atoms, 4 k-points, 634 empty bands, 150 eV screening cutoff): 11 s on 16 vCPUs (Intel Xeon).", "Our DFT code, DD-RSH-CAM single point (8 atoms, 64 k-points): 23 s on 16 vCPUs (AMD EPYC).", "Our DFT code, r²SCAN single point (8 atoms, 64 k-points): 16 s on 4 vCPUs (AMD EPYC 7R43).", "Our DFT code, HSE06 single point (8 atoms, 64 k-points): 10 s on 16 vCPUs (AMD EPYC).", "Our DFT code, r²SCAN single point with band energies (8 atoms, 128 k-points, bands at 4 k-points): 4 s on 4 vCPUs (AMD EPYC 9R45).", "Our DFT code, r²SCAN DFPT Γ-point phonons, permittivity and Born charges with their ground state (8 atoms, 100 k-points, further k-points of its own for the field's response): 63 s on 4 vCPUs (Intel Xeon 6975P-C).", "pydefect, finite-size charge corrections, 7 runs: 2 to 3 s each on 4 vCPUs (AMD EPYC), summing to 17 s.", "Its runs, timed or not, include those on the perfect crystal, and the semilocal search for the defect's structures."]}}